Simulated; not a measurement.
{"formula": "C40H24CuN6O6", "space_group": "P-1", "property": "Bader charges", "method": {"name": "r²SCAN+rVV10, with Bader's analysis of the density", "program": "our DFT code", "known_error": "In our tests on over 100 crystals, our DFT code's and VASP's mean charges of an element differed by 0.01 e in the median, and by about 0.3 e at most, in perchlorates, where our DFT code's match a calculation with all the electrons."}, "notes": ["Sites are numbered by element in the order of the structure's list, and are given only where an element's atoms differ by 0.05 e or more.", "A Bader charge is not an oxidation state: in a salt it's usually smaller, and in an alloy it also counts how the atoms share the space.", "Our own script averages the atoms' charges, and gives any maximum of the density on a bond between two like atoms of a non-metal or metalloid to those atoms.", "The remaining notes are on the crystal's structure and ground state.", "Without a U, the gap in r²SCAN+rVV10 of a compound with moments on an open d shell can be several times too narrow.", "r²SCAN+rVV10 can choose the wrong magnetic order, or give one to a crystal that really has none."], "caution": "The crystal's structure or ground state is in some doubt; see the notes after the results.", "structure": {"cell": {"a": 8.708, "b": 9.755, "c": 11.667, "alpha": 108.64, "beta": 96.82, "gamma": 115.21}, "sites": [["N", "2i", 0.011, 0.9496, 0.8214], ["N", "2i", 0.1896, 0.2409, 0.0557], ["N", "2i", 0.3795, 0.9402, 0.0939], ["H", "2i", -0.0007, 0.2945, -0.0066], ["H", "2i", 0.01, 0.8486, 0.4736], ["H", "2i", 0.0562, 0.6047, 0.6519], ["H", "2i", 0.1067, 0.8145, 0.2505], ["H", "2i", 0.219, 0.5926, 0.049], ["H", "2i", 0.2516, 0.109, 0.2383], ["H", "2i", 0.2596, 0.4902, 0.4469], ["H", "2i", 0.2745, 0.0039, 0.8641], ["H", "2i", 0.2831, 0.9408, 0.643], ["H", "2i", 0.3971, 0.2086, 0.1235], ["H", "2i", 0.4197, 0.9079, 0.3463], ["H", "2i", 0.4639, 0.2993, 0.846], ["Cu", "1a", 0, 0, 0], ["C", "2i", 0.0037, 0.5991, 0.2934], ["C", "2i", 0.0104, 0.8765, 0.5711], ["C", "2i", 0.0489, 0.5068, 0.348], ["C", "2i", 0.1401, 0.3467, 0.0362], ["C", "2i", 0.1361, 0.1019, 0.2677], ["C", "2i", 0.1406, 0.7435, 0.2932], ["C", "2i", 0.1439, 0.1411, 0.3954], ["C", "2i", 0.1585, 0.964, 0.7892], ["C", "2i", 0.1618, 0.9287, 0.6647], ["C", "2i", 0.1759, 0.4483, 0.7552], ["C", "2i", 0.2249, 0.5596, 0.4029], ["C", "2i", 0.2617, 0.5118, 0.0697], ["C", "2i", 0.3087, 0.196, 0.4806], ["C", "2i", 0.3167, 0.7963, 0.3478], ["C", "2i", 0.3298, 0.4865, 0.7956], ["C", "2i", 0.3605, 0.2968, 0.1107], ["C", "2i", 0.3615, 0.7055, 0.404], ["C", "2i", 0.4391, 0.5719, 0.1276], ["C", "2i", 0.4597, 0.2403, 0.5362], ["C", "2i", 0.4912, 0.463, 0.1498], ["O", "2i", 0.2341, 0.9226, 0.0372], ["O", "2i", 0.4341, 0.8458, 0.0398], ["O", "2i", 0.4647, 0.0517, 0.2036]], "relaxed_in": "r²SCAN+rVV10", "starting_structure": "a measured one from the Crystallography Open Database"}, "values": {"mean_charges_e": {"N": -0.6, "H": 0.11, "Cu": 1.15, "C": 0.08, "O": -0.59}, "charges_of_unlike_sites_e": {"N1": -1.33, "N2": -1.33, "N3": 0.88, "H1": 0.13, "H2": 0.09, "H3": 0.08, "H4": 0.06, "H5": 0.1, "H6": 0.16, "H7": 0.07, "H8": 0.17, "H9": 0.1, "H10": 0.16, "H11": 0.09, "H12": 0.1, "C1": 0.09, "C2": -0.02, "C3": -0.01, "C4": 0.49, "C5": 0.54, "C6": -0.03, "C7": 0.08, "C8": 0.5, "C9": -0.01, "C10": -0.18, "C11": -0.02, "C12": 0.01, "C13": -0.14, "C14": -0.02, "C15": -0.16, "C16": 0.55, "C17": 0.09, "C18": -0.01, "C19": -0.21, "C20": 0.11, "O1": -0.64, "O2": -0.56, "O3": -0.57}, "mean_basin_volumes_Å3": {"N": 10.6, "H": 6.0, "Cu": 10.0, "C": 11.4, "O": 15.6}}, "ground_state": {"method": "r²SCAN+rVV10", "program": "our DFT code", "energy_above_hull_meV_per_atom": 427, "magnetic_order": "ferromagnetic", "kind_of_order_is_decided_in_this_method": false}, "notes_on_the_results": {"notes": ["The basins leave out 5% of the cell, where the density is under 0.001 electrons per bohr³.", "The remaining notes are on the crystal's structure and ground state.", "The magnetic order is undecided, since the lowest states are too close to rank with confidence. The spins lie 8.7 Å or more apart and hardly couple, so they would be paramagnetic at all but the lowest temperatures."]}, "run_times": {"this_property": ["Our DFT code, r²SCAN+rVV10 single point with Bader charges (77 atoms, 60 k-points, spin-polarised): 2.5 min on 16 vCPUs (AMD EPYC)."]}}